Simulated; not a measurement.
{"formula": "Sc3Cu3Zn8", "space_group": "Immm", "property": "electric field gradients and quadrupole couplings", "method": {"name": "r²SCAN", "program": "dft", "known_error": "In our tests on 74 crystals, 83 quadrupole couplings of various elements lay typically 10% from the measured ones, and within 25% four times in five, though small ones can be far off."}, "notes": ["The gradients are for atoms at rest. Vzz is the tensor's principal value of largest size. A coupling is the size of eQVzz/h, for the isotope's tabulated quadrupole moment Q (Stone, IAEA, INDC(NDS)-0833, 2021). A site's number counts its element's sites in the structure's order."], "caution": "Some of these results are doubtful; see the notes after them.", "values": {"sites": {"Sc1": {"Vzz_1e21_V_per_m2": -4.02, "asymmetry": 0.04, "isotope": "45Sc", "quadrupole_coupling_size_MHz": 21.4, "highest_NQR_line_MHz": 4.58}, "Sc2": {"Vzz_1e21_V_per_m2": -2.04, "asymmetry": 0.79, "isotope": "45Sc", "quadrupole_coupling_size_MHz": 10.8, "highest_NQR_line_MHz": 2.17}, "Cu1": {"Vzz_1e21_V_per_m2": -2.58, "asymmetry": 0.11, "Vzz_axis": "along a", "isotope": "63Cu", "quadrupole_coupling_size_MHz": 13.7, "highest_NQR_line_MHz": 6.87}, "Cu2": {"Vzz_1e21_V_per_m2": 0.94, "asymmetry": 0.56, "Vzz_axis": "along b (towards a neighbouring Cu)", "isotope": "63Cu", "quadrupole_coupling_size_MHz": 5.0, "highest_NQR_line_MHz": 2.63}, "Zn1": {"Vzz_1e21_V_per_m2": 3.74, "asymmetry": 0.6, "isotope": "67Zn", "quadrupole_coupling_size_MHz": 11.0, "highest_NQR_line_MHz": 3.12}, "Zn2": {"Vzz_1e21_V_per_m2": 4.28, "asymmetry": 0.23, "isotope": "67Zn", "quadrupole_coupling_size_MHz": 12.6, "highest_NQR_line_MHz": 3.75}}}, "structure": {"cell": {"a": 4.221, "b": 8.51, "c": 12.019}, "sites": [["Sc", "2a", 0, 0, 0], ["Sc", "4i", 0, 0, 0.2919], ["Cu", "2d", 0.5, 0, 0.5], ["Cu", "4h", 0, 0.1639, 0.5], ["Zn", "8l", 0, 0.2872, 0.1309], ["Zn", "8l", 0, 0.358, 0.3448]], "relaxed_in": "r²SCAN", "starting_structure": "a calculated one from the Alexandria database"}, "ground_state": {"method": "r²SCAN", "program": "dft", "energy_above_hull_meV_per_atom": 44, "magnetic_order": "none"}, "notes_on_the_results": {"notes": ["By Löwdin's projections, Cu1's d orbitals hold 9.79 electrons, and dxy + dx²−y² − (dxz + dyz)/2 − dz² is −0.01, with z along the axis of Vzz; Cu2's d orbitals hold 9.78 electrons, and dxy + dx²−y² − (dxz + dyz)/2 − dz² is −0.01, with z along the axis of Vzz. These counts move charge from anions to cations, so they compare only between sites with like neighbours, and to about 0.03 electron. A positive imbalance makes Vzz more positive, but uneven p orbitals, which aren't counted, often outweigh it.", "At Sc1, Sc2, Zn1 and Zn2, a coarser mesh of k-points may change the gradient by up to a quarter, or by 0.04 × 10²¹ V/m² where it is small."]}, "run_times": {"this_property": ["r²SCAN single point with electric field gradients, 2 runs (14 atoms): 15 s (400 k-points) and 48 s (864 k-points) on 16 vCPUs.", "r²SCAN single point (14 atoms, 400 k-points): 20 s on 16 vCPUs (AMD EPYC).", "Together these used 22 vCPU-minutes."]}}